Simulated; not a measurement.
{"series": "Ions by the loss of OH from GeClₙ(OH), in the gas", "what_changes": "the number of Cl ligands, n", "about": "These values are gathered from the members' own records, and the series may have further members that aren't given here. A pair of members is compared in the methods that have both. The methods disagree on it if two put it in opposite orders, each by more than any stated margin, and it's otherwise too close to tell if one is within that margin. Signs are counted likewise. A percentage is null where the mean size is within the margin. Agreement between methods doesn't show that they're right.", "quantities": [{"quantity": "the threshold at 0 K of dissociative attachment, with the electron on what is lost, in eV", "methods_and_checks": ["A threshold is the least energy that an electron has to bring for the parts at rest, with no barrier or resonance calculated, and a negative one means that the step gives out energy. Single points in PySCF, in a triple-zeta basis with diffuse functions (quadruple zeta for CCSD(T)), on ωB97X-D3(BJ) structures, with a shared spin–orbit shift and, unless the value is vertical, zero-point energy. A member may never have been made. Each ion has the lowest form that any start reached. Other isomers weren't searched for, and may lie lower. Thresholds of attachment aren't checked against measurements."], "members": [{"member": "e⁻ + Ge(OH) → Ge + OH⁻", "note": "One determinant may give only part of the spin–orbit lowering of the free Ge, so thresholds that produce it may be too high.", "ωB97M-V": 2.5, "PBE0-D3(BJ)": 2.56, "r²SCAN-D4": 2.61, "B2GP-PLYP-D3(BJ)": 2.49, "CCSD(T)": 2.43}, {"member": "e⁻ + GeCl(OH) → GeCl + OH⁻", "ωB97M-V": 2.73, "PBE0-D3(BJ)": 2.75, "r²SCAN-D4": 2.77, "B2GP-PLYP-D3(BJ)": 2.72, "CCSD(T)": 2.7}, {"member": "e⁻ + GeCl2(OH) → GeCl2 + OH⁻", "ωB97M-V": 0.43, "PBE0-D3(BJ)": 0.61, "r²SCAN-D4": 0.69, "B2GP-PLYP-D3(BJ)": 0.47, "CCSD(T)": 0.44}, {"member": "e⁻ + GeCl3(OH) → GeCl3 + OH⁻", "ωB97M-V": 2.41, "PBE0-D3(BJ)": 2.39, "r²SCAN-D4": 2.34, "B2GP-PLYP-D3(BJ)": 2.41, "CCSD(T)": 2.5}], "agreement": {"margin": 0.05, "all methods": {"on_each_member's_sign": {"agree": 4, "disagree": 0}, "on_each_pair's_order": {"agree": 5, "disagree": 1}}, "PBE0-D3(BJ) against ωB97M-V": {"on_each_member's_sign": {"agree": 4, "disagree": 0}, "on_each_pair's_order": {"agree": 6, "disagree": 0}, "mean_difference": 0.06, "mean_absolute_difference_as_percent_of_the_mean_size": 3.5, "mean_absolute_difference_in_changes_between_members_as_percent_of_their_mean_size": 9.2}, "r²SCAN-D4 against ωB97M-V": {"on_each_member's_sign": {"agree": 4, "disagree": 0}, "on_each_pair's_order": {"agree": 6, "disagree": 0}, "mean_difference": 0.085, "mean_absolute_difference_as_percent_of_the_mean_size": 5.9, "mean_absolute_difference_in_changes_between_members_as_percent_of_their_mean_size": 15.2}, "B2GP-PLYP-D3(BJ) against ωB97M-V": {"on_each_member's_sign": {"agree": 4, "disagree": 0}, "on_each_pair's_order": {"agree": 6, "disagree": 0}, "mean_difference": 0.005, "mean_absolute_difference_as_percent_of_the_mean_size": 0.7, "mean_absolute_difference_in_changes_between_members_as_percent_of_their_mean_size": 2.3}, "CCSD(T) against ωB97M-V": {"on_each_member's_sign": {"agree": 4, "disagree": 0}, "on_each_pair's_order": {"agree": 5, "disagree": 1}, "mean_difference": 0.0, "mean_absolute_difference_as_percent_of_the_mean_size": 2.5, "mean_absolute_difference_in_changes_between_members_as_percent_of_their_mean_size": 7.4}}}, {"quantity": "the threshold at 0 K of dissociative ionisation, in eV", "methods_and_checks": ["A threshold is the least energy that an electron has to bring for the parts at rest, with no barrier or resonance calculated, and a negative one means that the step gives out energy. Single points in PySCF, in a triple-zeta basis with diffuse functions (quadruple zeta for CCSD(T)), on ωB97X-D3(BJ) structures, with a shared spin–orbit shift and, unless the value is vertical, zero-point energy. A member may never have been made. Each ion has the lowest form that any start reached. Other isomers weren't searched for, and may lie lower. The check that follows covers only the members that are marked as within it. On 16 measured thresholds of dissociative ionisation (of halomethanes, three hydrides and three carbonyls), ωB97M-V is off by a mean of 0.25 eV (2.1%), which passes the limit of 3% that was set beforehand, as do its trends."], "members": [{"member": "e⁻ + Ge(OH) → Ge⁺ + OH + 2 e⁻", "ωB97M-V": 11.86, "PBE0-D3(BJ)": 11.97, "r²SCAN-D4": 12.18, "B2GP-PLYP-D3(BJ)": 11.95, "CCSD(T)": 12.0}, {"member": "e⁻ + GeCl(OH) → GeCl⁺ + OH + 2 e⁻", "ωB97M-V": 11.75, "PBE0-D3(BJ)": 11.75, "r²SCAN-D4": 11.87, "B2GP-PLYP-D3(BJ)": 11.79, "CCSD(T)": 11.86}, {"member": "e⁻ + GeCl2(OH) → GeCl2⁺ + OH + 2 e⁻", "ωB97M-V": 12.26, "PBE0-D3(BJ)": 12.22, "r²SCAN-D4": 12.29, "B2GP-PLYP-D3(BJ)": 12.29, "CCSD(T)": 12.38}, {"member": "e⁻ + GeCl3(OH) → GeCl3⁺ + OH + 2 e⁻", "ωB97M-V": 12.6, "PBE0-D3(BJ)": 12.5, "r²SCAN-D4": 12.55, "B2GP-PLYP-D3(BJ)": 12.61, "CCSD(T)": 12.72}], "agreement": {"margin": 0.05, "all methods": {"on_each_member's_sign": {"agree": 4, "disagree": 0}, "on_each_pair's_order": {"agree": 6, "disagree": 0}}, "PBE0-D3(BJ) against ωB97M-V": {"on_each_member's_sign": {"agree": 4, "disagree": 0}, "on_each_pair's_order": {"agree": 6, "disagree": 0}, "mean_difference": -0.0075, "mean_absolute_difference_as_percent_of_the_mean_size": 0.5, "mean_absolute_difference_in_changes_between_members_as_percent_of_their_mean_size": 22.7}, "r²SCAN-D4 against ωB97M-V": {"on_each_member's_sign": {"agree": 4, "disagree": 0}, "on_each_pair's_order": {"agree": 6, "disagree": 0}, "mean_difference": 0.105, "mean_absolute_difference_as_percent_of_the_mean_size": 1.1, "mean_absolute_difference_in_changes_between_members_as_percent_of_their_mean_size": 40.7}, "B2GP-PLYP-D3(BJ) against ωB97M-V": {"on_each_member's_sign": {"agree": 4, "disagree": 0}, "on_each_pair's_order": {"agree": 6, "disagree": 0}, "mean_difference": 0.0425, "mean_absolute_difference_as_percent_of_the_mean_size": 0.4, "mean_absolute_difference_in_changes_between_members_as_percent_of_their_mean_size": 8.5}, "CCSD(T) against ωB97M-V": {"on_each_member's_sign": {"agree": 4, "disagree": 0}, "on_each_pair's_order": {"agree": 6, "disagree": 0}, "mean_difference": 0.123, "mean_absolute_difference_as_percent_of_the_mean_size": 1.0, "mean_absolute_difference_in_changes_between_members_as_percent_of_their_mean_size": 3.1}}}, {"quantity": "the threshold at 0 K of dissociative attachment, with the electron on what remains, in eV", "methods_and_checks": ["A threshold is the least energy that an electron has to bring for the parts at rest, with no barrier or resonance calculated, and a negative one means that the step gives out energy. Single points in PySCF, in a triple-zeta basis with diffuse functions (quadruple zeta for CCSD(T)), on ωB97X-D3(BJ) structures, with a shared spin–orbit shift and, unless the value is vertical, zero-point energy. A member may never have been made. Each ion has the lowest form that any start reached. Other isomers weren't searched for, and may lie lower. Thresholds of attachment aren't checked against measurements."], "members": [{"member": "e⁻ + Ge(OH) → Ge⁻ + OH", "ωB97M-V": 3.05, "PBE0-D3(BJ)": 2.83, "r²SCAN-D4": 2.79, "B2GP-PLYP-D3(BJ)": 3.07, "CCSD(T)": 2.93}, {"member": "e⁻ + GeCl(OH) → GeCl⁻ + OH", "ωB97M-V": 3.22, "PBE0-D3(BJ)": 3.01, "r²SCAN-D4": 2.99, "B2GP-PLYP-D3(BJ)": 3.21, "CCSD(T)": 3.19}, {"member": "e⁻ + GeCl2(OH) → GeCl2⁻ + OH", "ωB97M-V": 0.71, "PBE0-D3(BJ)": 0.71, "r²SCAN-D4": 0.78, "B2GP-PLYP-D3(BJ)": 0.79, "CCSD(T)": 0.79}, {"member": "e⁻ + GeCl3(OH) → GeCl3⁻ + OH", "ωB97M-V": 0.24, "PBE0-D3(BJ)": 0.23, "r²SCAN-D4": 0.24, "B2GP-PLYP-D3(BJ)": 0.34, "CCSD(T)": 0.43}], "agreement": {"margin": 0.05, "all methods": {"on_each_member's_sign": {"agree": 4, "disagree": 0}, "on_each_pair's_order": {"agree": 6, "disagree": 0}}, "PBE0-D3(BJ) against ωB97M-V": {"on_each_member's_sign": {"agree": 4, "disagree": 0}, "on_each_pair's_order": {"agree": 6, "disagree": 0}, "mean_difference": -0.11, "mean_absolute_difference_as_percent_of_the_mean_size": 6.1, "mean_absolute_difference_in_changes_between_members_as_percent_of_their_mean_size": 7.6}, "r²SCAN-D4 against ωB97M-V": {"on_each_member's_sign": {"agree": 4, "disagree": 0}, "on_each_pair's_order": {"agree": 6, "disagree": 0}, "mean_difference": -0.105, "mean_absolute_difference_as_percent_of_the_mean_size": 7.8, "mean_absolute_difference_in_changes_between_members_as_percent_of_their_mean_size": 10.8}, "B2GP-PLYP-D3(BJ) against ωB97M-V": {"on_each_member's_sign": {"agree": 4, "disagree": 0}, "on_each_pair's_order": {"agree": 6, "disagree": 0}, "mean_difference": 0.0475, "mean_absolute_difference_as_percent_of_the_mean_size": 2.9, "mean_absolute_difference_in_changes_between_members_as_percent_of_their_mean_size": 3.5}, "CCSD(T) against ωB97M-V": {"on_each_member's_sign": {"agree": 4, "disagree": 0}, "on_each_pair's_order": {"agree": 6, "disagree": 0}, "mean_difference": 0.03, "mean_absolute_difference_as_percent_of_the_mean_size": 5.8, "mean_absolute_difference_in_changes_between_members_as_percent_of_their_mean_size": 9.2}}}]}